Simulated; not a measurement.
{"material": "amorphous C₄₃Si₃₉N₁₈ at 2.708 g/cm³", "family": "covalent amorphous films", "design": {"base": "C", "second": "N", "second_percent": 18, "third": "Si", "third_percent": 39, "fourth": null, "fourth_percent": 0, "packing": 96}, "nominal_atomic_percent": {"C": 43.0, "N": 18.0, "Si": 39.0}, "method": "Learned potentials (NEPs) cooled 6 melts of about 100 atoms (starting temperature 3700 to 4200 K) at 8.2 to 37 K/ps, at the design's density. Of several coolings of each, the amorphous one of lowest energy was annealed by the learned potential PET-MAD. The amorphous ones were 6 from NEP89. r²SCAN+rVV10 then relaxed each glass's atoms at 0 K. Springs hindered gas molecules from forming while it was hot, and where there is Si they also hinder any O from bonding to C or H. The density is an input. So fast a quench leaves far more dangling bonds than a real film has, and the composition may really crystallise or unmix. VASP then calculated the cells in r²SCAN+rVV10 at one k-point, without spin. A cell counts as relaxed if no force is over 0.15 eV/Å. A learned potential proposes how the ions follow a strain or a field, and directions in which it slides are pinned. That can leave one cell's modulus a fifth too high. The moduli are Voigt's averages, an upper bound. Neighbours are counted within 0.4 Å of the sum of their covalent radii but not across four-membered rings, and their means are over the atoms other than hydrogen. The mean bond length averages each kind of bond's median, and leaves out bonds to hydrogen. The formation energy is from the elements' crystals and molecules, whose runs had their own cutoff and k-meshes, with no correction. The electrons' responses are plain r²SCAN's. The spectrum is of independent electrons on a finer mesh, with the empty bands raised by HSE06's shift. The index is at 633 nm, from ε∞ in a finite field, with that spectrum's dispersion. A defect's absorption can pull a cell's index below √ε∞.", "check_against_measurements": {"summary": "Against measurements on deposited films, at their measured densities, this method's mean error, and its root-mean-square error in a change, were: Young's modulus 15% high and 31% (9 cases, and 4 with no value); index 31% high and 76% (10 cases, and 7 with no value); dielectric constant κ 4% low and 23% (13 cases, and 1 with no value). Over amorphous materials of all sorts, they were 1% high and 2% for 50 bond lengths, and 1% high and 13% for 53 coordination numbers. The index did no better than predicting no change. No formation energy or thermal conductivity was compared.", "properties": {"Young's modulus": {"bar": "missed, with an error in a change of 31%, against a bar of 22% and 143% for predicting no change", "least_change_taken_as_resolved": "37%"}, "dielectric constant κ": {"bar": "missed, with an error in a change of 23%, against a bar of 15% and 40% for predicting no change", "least_change_taken_as_resolved": "27%"}, "mean bond length": {"bar": "missed, with an error in a change of 2.7% among films, against a bar of 2% and 22% for predicting no change", "least_change_taken_as_resolved": "4%"}, "mean coordination number": {"bar": "missed, with an error in a change of 13% (15% among films), against a bar of 10% and 69% for predicting no change", "least_change_taken_as_resolved": "17%"}}, "failed": {"refractive index": "an error in a change of 76%, against a bar of 3.5% and 18% for predicting no change"}}, "density_g_per_cm3": {"mean": 2.708, "standard_error": 0.0, "cells": 6}, "youngs_modulus_gpa": {"mean": 249.718, "standard_error": 3.855, "cells": 6}, "refractive_index": {"mean": 2.683, "standard_error": 0.054, "cells": 3}, "static_dielectric_constant": {"mean": 11.72, "standard_error": 0.457, "cells": 3}, "mean_coordination": {"mean": 3.56, "standard_error": 0.015, "cells": 6}, "mean_bond_length_angstrom": {"mean": 1.8, "standard_error": 0.004, "cells": 6}, "formation_energy_ev_per_atom": {"mean": -0.008, "standard_error": 0.008, "cells": 6}, "pressure_gpa": {"mean": -3.768, "standard_error": 1.225, "cells": 6}, "reuss_lower_bound_on_youngs_modulus_gpa": 243.021, "neighbours": {"C": {"C": {"number": 1.233, "median_distance_angstrom": 1.464}, "Si": {"number": 2.155, "median_distance_angstrom": 1.895}}, "N": {"Si": {"number": 3.019, "median_distance_angstrom": 1.761}}, "Si": {"C": {"number": 2.376, "median_distance_angstrom": 1.895}, "N": {"number": 1.393, "median_distance_angstrom": 1.761}, "Si": {"number": 0.214, "median_distance_angstrom": 2.384}}}, "notes_on_the_results": {"remarks": ["Cell 3 gave no response to a field. Its ε∞ was very uneven or far too large, as a level in the gap can make it, and is left out.", "HSE06's highest filled and lowest empty levels at Γ, which may be a defect's, lie 1.10, 1.00, 0.73, 1.10 eV apart in the cells. It puts the six levels on each side of the gap 0.64 eV further apart, on average, than r²SCAN does.", "The cells' own indices are 2.700, 2.580, 2.767.", "These cells' mean spectrum absorbs at the index's wavelength (α is about 50,000 cm⁻¹), so that figure is the real part."]}, "run_times": ["melt and quenches on learned NEPs in LAMMPS, and an anneal on PET-MAD-S 1.6, 6 runs (100 atoms): 4,548 to 4,763 s each on 4 vCPUs (AMD EPYC).", "r²SCAN+rVV10 relaxation in VASP, 6 runs (100 atoms): 381 to 805 s each on 16 vCPUs (AMD EPYC).", "r²SCAN response to a field in VASP, 4 runs (100 atoms): 1,232 to 2,646 s each on 16 vCPUs (AMD EPYC).", "r²SCAN+rVV10 force constants in VASP, 4 runs (100 atoms): 436 to 599 s each on 16 vCPUs (AMD EPYC, Intel Xeon).", "r²SCAN+rVV10 elastic constants in VASP, 6 runs (100 atoms): 691 to 897 s each on 16 vCPUs (AMD EPYC, Intel Xeon).", "HSE06 levels in VASP, 4 runs (100 atoms): 82 to 111 s each on 16 vCPUs (AMD EPYC, Intel Xeon).", "r²SCAN optical spectrum in VASP, 4 runs (100 atoms): 312 to 583 s each on 16 vCPUs (AMD EPYC, Intel Xeon)."]}